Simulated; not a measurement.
{"material": "amorphous Hf₅₈Al₁₇Sc₁₅Mg₁₀ oxide", "family": "amorphous high-κ oxides", "design": {"base": "Hf", "second": "Mg", "second_percent": 10, "third": "Al", "third_percent": 17, "fourth": "Sc", "fourth_percent": 15, "nitrogen": 0}, "nominal_atomic_percent": {"Al": 6.2, "Hf": 21.17, "Mg": 3.65, "O": 63.5, "Sc": 5.47}, "method": "One cell of this glass, which learned potentials quenched from the melt and DFT then relaxed. One cell's values scatter about the glass's. Springs kept the hot anions from pairing. So fast a quench leaves more disorder than a real glass has, and the composition may really crystallise or unmix. VASP then calculated the cells in r²SCAN+rVV10 at one k-point, without spin. A cell counts as relaxed if no force is over 0.15 eV/Å. A learned potential proposes how the ions follow a strain or a field, and directions in which it slides are pinned. That can leave one cell's modulus a fifth too high. The moduli are Voigt's averages, an upper bound. Neighbours are counted within 1.32 times the cation's usual distance to its three nearest anions, and their means are over the cations. The mean bond length averages each kind of bond's median. The formation energy is from the elements' crystals and molecules, whose runs had their own cutoff and k-meshes, with no correction. The electrons' responses are plain r²SCAN's. The spectrum is of independent electrons on a finer mesh, with the empty bands raised by HSE06's shift. Tauc's line is fitted where α is 30,000 to 200,000 per cm, and no gap is given where it ends well below the cells' lowest transitions. The index is at 633 nm, from ε∞ in a finite field, with that spectrum's dispersion.", "check_against_measurements": {"summary": "Against measurements on dense films and bulk glasses of oxides and oxynitrides, this method's mean error, and its root-mean-square error in a change, were: density 1% low and 5% (45 cases); Young's modulus 18% low and 21% (29 cases); index 1% high and 3% (34 cases); dielectric constant κ 3% low and 37% (76 cases); Tauc gap 13% low and 23% (31 cases, and 1 with no value). Over amorphous materials of all sorts, they were 1% high and 2% for 50 bond lengths, and 1% high and 13% for 53 coordination numbers. No formation energy or thermal conductivity was compared.", "properties": {"density": {"bar": "met", "least_change_taken_as_resolved": "12%"}, "Young's modulus": {"bar": "missed, with an error in a change of 21% (23% among films), against a bar of 11% and 64% for predicting no change", "least_change_taken_as_resolved": "26%"}, "refractive index": {"bar": "missed, with an error in a change of 4.1% among films, against a bar of 3.5% and 19% for predicting no change", "least_change_taken_as_resolved": "7%"}, "dielectric constant κ": {"bar": "missed, with an error in a change of 37% (45% among films), against a bar of 15% and 90% for predicting no change", "least_change_taken_as_resolved": "57%"}, "Tauc gap": {"bar": "missed, with an error in a change of 23%, against a bar of 9% and 39% for predicting no change", "least_change_taken_as_resolved": "26%"}, "mean bond length": {"bar": "missed, with an error in a change of 2.7% among films, against a bar of 2% and 22% for predicting no change", "least_change_taken_as_resolved": "4%"}, "mean coordination number": {"bar": "missed, with an error in a change of 13% (15% among films), against a bar of 10% and 69% for predicting no change", "least_change_taken_as_resolved": "17%"}}}, "atoms_in_the_cell": {"Al": 7, "Hf": 21, "Mg": 3, "O": 63, "Sc": 5}, "density_g_per_cm3": 7.533, "youngs_modulus_gpa": 136.67, "mean_coordination": 5.833, "mean_bond_length_angstrom": 2.059, "formation_energy_ev_per_atom": -3.595, "static_dielectric_constant": 16.653, "refractive_index": 2.018, "tauc_gap_ev": 5.691, "bulk_modulus_gpa": 118.323, "shear_modulus_gpa": 52.264, "electronic_dielectric_constant": 3.964, "hse06_gap_between_levels_at_gamma_ev": 5.699, "failures": [], "structure_from_the_learned_potential": {"cubic_cell_side_angstrom": 10.508, "positions_angstrom": {"Al": [[10.18, 1.845, 3.571], [5.235, 6.425, 7.288], [1.807, 1.248, 8.695], [8.013, 5.981, 5.203], [9.165, 4.873, 2.366], [0.447, 2.207, 6.634], [5.646, 4.592, 4.717]], "Hf": [[0.561, 4.74, 4.616], [6.879, 7.745, 10.2], [7.657, 1.568, 5.59], [3.121, 4.696, 2.558], [8.787, 2.407, 8.672], [9.268, 9.4, 7.972], [6.371, 4.534, 0.176], [6.231, 0.444, 9.014], [8.06, 9.682, 2.863], [10.468, 6.924, 10.322], [0.446, 10.0, 0.972], [3.66, 9.901, 0.345], [3.197, 7.432, 5.672], [1.622, 10.211, 5.325], [8.0, 1.912, 1.365], [5.867, 3.663, 7.417], [8.649, 5.721, 8.04], [10.22, 7.779, 4.938], [3.82, 2.669, 0.031], [5.727, 7.369, 2.822], [4.979, 0.14, 3.215]], "Mg": [[2.384, 1.745, 2.74], [3.21, 3.393, 5.546], [6.74, 8.904, 6.114]], "O": [[6.916, 1.957, 7.632], [3.116, 9.308, 6.316], [0.517, 7.948, 1.425], [4.678, 4.984, 6.211], [10.071, 4.271, 8.628], [6.714, 2.18, 10.4], [9.525, 2.517, 0.106], [6.599, 0.618, 2.195], [1.956, 3.387, 3.937], [3.22, 6.478, 7.595], [9.849, 3.569, 3.384], [6.025, 6.338, 1.035], [3.995, 1.199, 1.638], [2.126, 1.069, 6.938], [6.941, 5.712, 6.867], [6.632, 5.883, 4.042], [3.978, 6.809, 3.808], [8.451, 6.406, 10.065], [2.191, 2.866, 9.292], [7.736, 4.007, 1.693], [0.406, 1.35, 5.069], [10.288, 6.944, 8.174], [9.817, 9.206, 3.65], [8.953, 0.071, 1.286], [5.175, 7.682, 6.13], [3.211, 0.644, 4.3], [8.484, 1.335, 3.661], [7.727, 8.185, 8.305], [1.273, 6.413, 5.761], [1.776, 8.428, 4.327], [4.384, 3.831, 3.872], [5.628, 10.083, 7.4], [9.18, 2.569, 6.588], [8.297, 0.37, 9.039], [4.819, 3.946, 1.266], [3.287, 6.277, 1.284], [6.359, 9.012, 3.936], [2.274, 3.351, 1.283], [1.535, 5.824, 3.234], [7.494, 4.161, 8.867], [1.332, 3.784, 6.406], [5.766, 9.437, 10.256], [4.873, 3.947, 9.242], [0.175, 9.146, 6.406], [4.232, 0.953, 9.455], [8.203, 10.314, 6.339], [10.24, 5.231, 1.046], [5.552, 6.564, 9.064], [2.248, 9.677, 1.847], [0.09, 1.413, 8.235], [9.33, 6.039, 3.747], [3.059, 8.317, 9.932], [4.537, 8.91, 2.116], [6.785, 3.48, 5.446], [10.187, 8.993, 9.77], [4.384, 2.484, 6.819], [9.425, 5.308, 6.119], [0.593, 1.156, 2.298], [7.466, 8.19, 1.69], [1.81, 0.274, 10.143], [8.326, 7.695, 5.575], [5.803, 0.836, 4.953], [1.545, 5.709, 9.7]], "Sc": [[2.35, 7.711, 2.422], [4.287, 0.572, 6.371], [3.481, 6.497, 9.764], [0.66, 3.806, 10.426], [1.211, 5.523, 7.654]]}}, "structure_relaxed_by_dft": {"cubic_cell_side_angstrom": 10.494, "positions_angstrom": {"Al": [[10.157, 1.842, 3.566], [5.224, 6.426, 7.284], [1.812, 1.242, 8.681], [8.001, 5.98, 5.205], [9.147, 4.869, 2.365], [0.448, 2.193, 6.628], [5.643, 4.59, 4.707]], "Hf": [[0.558, 4.734, 4.614], [6.883, 7.745, 10.194], [7.634, 1.567, 5.588], [3.121, 4.691, 2.56], [8.771, 2.399, 8.654], [9.27, 9.381, 7.954], [6.364, 4.549, 0.165], [6.216, 0.444, 9.011], [8.053, 9.678, 2.87], [10.463, 6.908, 10.314], [0.433, 9.984, 0.974], [3.649, 9.888, 0.336], [3.194, 7.419, 5.669], [1.614, 10.202, 5.304], [7.977, 1.913, 1.361], [5.853, 3.66, 7.411], [8.634, 5.723, 8.033], [10.225, 7.765, 4.919], [3.817, 2.671, 0.022], [5.718, 7.367, 2.819], [4.969, 0.137, 3.202]], "Mg": [[2.378, 1.744, 2.716], [3.207, 3.377, 5.537], [6.74, 8.891, 6.106]], "O": [[6.901, 1.953, 7.619], [3.105, 9.298, 6.311], [0.508, 7.938, 1.433], [4.67, 4.977, 6.199], [10.065, 4.267, 8.619], [6.684, 2.18, 10.378], [9.507, 2.506, 0.099], [6.591, 0.615, 2.183], [1.956, 3.384, 3.929], [3.237, 6.469, 7.594], [9.83, 3.565, 3.379], [6.001, 6.348, 1.034], [3.995, 1.2, 1.619], [2.117, 1.067, 6.919], [6.928, 5.721, 6.85], [6.628, 5.886, 4.036], [3.974, 6.786, 3.801], [8.44, 6.384, 10.067], [2.186, 2.865, 9.264], [7.724, 4.009, 1.681], [0.401, 1.352, 5.059], [10.285, 6.931, 8.172], [9.828, 9.22, 3.642], [8.933, 0.073, 1.283], [5.17, 7.68, 6.114], [3.207, 0.647, 4.283], [8.463, 1.332, 3.661], [7.732, 8.156, 8.302], [1.272, 6.402, 5.765], [1.781, 8.411, 4.322], [4.388, 3.818, 3.866], [5.633, 10.062, 7.39], [9.168, 2.565, 6.584], [8.276, 0.361, 9.026], [4.809, 3.959, 1.257], [3.275, 6.272, 1.288], [6.353, 9.007, 3.928], [2.273, 3.346, 1.28], [1.532, 5.827, 3.242], [7.482, 4.155, 8.844], [1.325, 3.771, 6.397], [5.743, 9.42, 10.248], [4.861, 3.954, 9.224], [0.182, 9.135, 6.394], [4.213, 0.953, 9.418], [8.2, 10.303, 6.339], [10.234, 5.219, 1.051], [5.567, 6.545, 9.061], [2.24, 9.679, 1.853], [0.089, 1.39, 8.225], [9.325, 6.036, 3.746], [3.027, 8.292, 9.935], [4.521, 8.895, 2.111], [6.785, 3.483, 5.437], [10.164, 8.979, 9.766], [4.379, 2.471, 6.808], [9.41, 5.296, 6.116], [0.581, 1.166, 2.289], [7.466, 8.182, 1.688], [1.806, 0.276, 10.133], [8.326, 7.696, 5.569], [5.8, 0.823, 4.947], [1.552, 5.687, 9.696]], "Sc": [[2.342, 7.709, 2.413], [4.278, 0.555, 6.368], [3.484, 6.474, 9.762], [0.655, 3.785, 10.415], [1.216, 5.494, 7.654]]}}, "run_times": ["melt and quench on the learned potential PET-MAD-S 1.6 (with VASP's single points, to correct its pressure), 6 runs (99 to 104 atoms): 6,159 to 8,494 s each on 4 vCPUs (AMD EPYC).", "r²SCAN+rVV10 relaxation in VASP, 6 runs (99 to 104 atoms): 319 to 864 s each on 16 vCPUs (AMD EPYC, Intel Xeon).", "r²SCAN response to a field in VASP, 4 runs (99 to 104 atoms): 1,810 to 2,814 s each on 16 vCPUs (AMD EPYC).", "r²SCAN+rVV10 force constants in VASP, 4 runs (99 to 104 atoms): 780 to 972 s each on 16 vCPUs (AMD EPYC).", "r²SCAN+rVV10 elastic constants in VASP, with no result: 1,276 s on 16 vCPUs (Intel Xeon).", "HSE06 levels in VASP, 4 runs (99 to 104 atoms): 281 to 339 s each on 16 vCPUs (AMD EPYC, Intel Xeon).", "r²SCAN optical spectrum in VASP, 4 runs (99 to 104 atoms): 673 to 1,054 s each on 16 vCPUs (AMD EPYC, Intel Xeon).", "r²SCAN+rVV10 elastic constants in VASP, 5 runs (99 to 104 atoms): 1,429 to 4,394 s each on 16 vCPUs (AMD EPYC, Intel Xeon)."]}